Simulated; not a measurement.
{"formula": "Ca2HgO2Br2", "space_group": "C2/m", "property": "effective masses", "method": {"name": "r²SCAN without spin–orbit coupling or phonons, as the bare bands' conductivity masses, averaged over each edge's carriers at 300 K", "program": "The DFT code and BoltzTraP2 26.3.1", "known_error": "In our tests against HSE06 with spin–orbit coupling, r²SCAN's mean masses were 8% off for the electrons of 12 semiconductors and 13% off for the holes of nine, which were mostly too light."}, "notes": ["A carrier's mass is the harmonic mean over directions.", "The distance to the next band is the least at one k-point, among the states within 0.1 eV of the edge.", "Spin–orbit coupling on its heavy atoms can change the masses markedly.", "Coordinates of k are in the reciprocal axes of the conventional cell.", "The remaining notes are on the crystal's structure and ground state.", "The gap in r²SCAN is typically 20 to 30% too narrow, by our tests."], "structure": {"cell": {"a": 11.999, "b": 3.774, "c": 8.167, "beta": 126.68}, "sites": [["Ca", "4i", 0.1814, 0, 0.7756], ["Hg", "2a", 0, 0, 0], ["O", "4i", 0.1913, 0, 0.0687], ["Br", "4i", 0.4213, 0, 0.6176]], "relaxed_in": "r²SCAN", "starting_structure": "a calculated one from the Alexandria database"}, "values": {"electron_mass_mₑ": 0.56, "electron_masses_by_direction_mₑ": {"at 10° from a": 0.45, "at 10° from the normal to the ab plane": 0.57, "along b": 0.71}, "electron_density_of_states_mass_mₑ": 0.55, "effective_density_of_conduction_states_at_300_K_per_cm3": 1e+19, "conduction_bottom_at": "Γ", "distance_to_the_next_conduction_band_eV": 1.96, "hole_mass_mₑ": 1.4, "hole_masses_by_direction_mₑ": {"at 14° from c": 0.88, "at 14° from the normal to the bc plane": 2.0, "along b": 2.2}, "hole_density_of_states_mass_mₑ": 2.2, "effective_density_of_valence_states_at_300_K_per_cm3": 8.3e+19, "valence_top_at": "near k = (1, 0.08, −0.5)", "distance_to_the_next_valence_band_eV": 0.17}, "ground_state": {"method": "r²SCAN", "program": "dft", "energy_above_hull_meV_per_atom": 0, "magnetic_order": "none"}, "run_times": {"this_property": ["r²SCAN single point with band energies, 2 runs (7 atoms, 72 k-points): 12 s (bands at 1 k-point) and 18 s (bands at 104 k-points) on 4 vCPUs (Intel Xeon).", "r²SCAN single point with band energies, 4 runs (7 atoms, 72 k-points): from 5 s (bands at 292 k-points) to 9 s (bands at 320 k-points) on 16 vCPUs, summing to 29 s.", "BoltzTraP2, band interpolation and Boltzmann transport (7 atoms, 4 bands, 612 irreducible k-points): 9 s on 4 vCPUs (AMD EPYC).", "Together these used 10 vCPU-minutes."]}}